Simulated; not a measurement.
{"formula": "TaNb3Ga2B2", "space_group": "P3m1", "property": "optical response and colour of a metal", "method": {"name": "r²SCAN", "program": "dft", "known_error": "In our tests on 21 metals, its reflectance near 633 nm missed the measured one by 4 percentage points in the median, but by 19 to 28 in copper, TiN and AuAl₂, and in an earlier test by 38 in VN."}, "notes": ["The spectrum is that of independent particles, without local fields or spin–orbit coupling. The free electrons' damping isn't calculated, but taken as 0.1 eV. The transitions between bands are smeared by 0.1 eV, and their lifetimes, which would smooth peaks and dips, are left out.", "A reflectance is a flat surface's at normal incidence, and the colour is that of its mirror reflection in daylight. They and ε are means over polarisations. The film is free-standing and has that mean ε, and the sunlight is AM1.5G. The sphere is far smaller than the wavelength, and a value for a range is a mean over photon energy. The dip is the lowest clear local minimum from 390 to 750 nm, and its place is only rough.", "The lowest plasmon is taken as the first energy at which ε₁ rises through zero with an ε₂ under 2, or under 5 if that zero is sharp. The strongest peak of energy loss can lie far higher. Over 8 eV ε₁ often grazes zero, so the plasmon can be many eV wide, and another zero could have counted. Its energy hasn't been tested against measurement."], "structure": {"cell": {"a": 3.2, "c": 13.577}, "sites": [["Ta", "1a", 0, 0, 0], ["Nb", "1a", 0, 0, 0.3141], ["Nb", "1b", "1/3", "2/3", 0.5], ["Nb", "1b", "1/3", "2/3", 0.8155], ["Ga", "1a", 0, 0, 0.6578], ["Ga", "1b", "1/3", "2/3", 0.1571], ["B", "1c", "2/3", "1/3", 0.4071], ["B", "1c", "2/3", "1/3", 0.908]], "relaxed_in": "r²SCAN", "starting_structure": "a calculated one from the Open Quantum Materials Database"}, "values": {"unscreened_plasma_energy_of_free_electrons_eV": 3.51, "least_unscreened_plasma_energy_over_polarisations_eV": 3.44, "polarisation_of_plasmon_and_onset": "none, as they are those of the mean ε", "lowest_plasmon_eV": 19.94, "interband_onset_eV": null, "reflectance_percent": {"450 nm": 48, "550 nm": 45, "633 nm": 47, "650 nm": 48}, "permittivity_at_633_nm": {"ε1": 6.8, "ε2": 18}, "dip_in_reflectance": {"wavelength_nm": 520, "reflectance_percent": 45}, "interband_ε2": {"0.5 eV": 32, "0.75 eV": 29, "1 eV": 28, "1.25 eV": 25, "1.5 eV": 21, "2 eV": 18, "3 eV": 17, "5 eV": 10}, "colour_CIELAB": {"L*": 73, "a*": 2, "b*": -2, "C*": 3}, "sunlight_absorbed_by_an_opaque_piece_percent": 49, "daylight_through_a_10_nm_film_percent": 26, "width_of_hyperbolic_range_eV": 0.0, "absorption_of_a_small_sphere_in_water_um2_per_um3": {"400 to 700 nm": 10, "700 to 1350 nm": 5.2}, "mean_interband_ε2_from_800_to_2500_nm": 27}, "ground_state": {"method": "r²SCAN", "program": "dft", "energy_above_hull_meV_per_atom": 116, "magnetic_order": "none"}, "notes_on_the_results": {"notes": ["The free electrons' plasma energy is 3.51 eV (3.4 across c and 3.7 along c). The mean ε₁ first rises through zero at 0.69 eV, but with an ε₂ of 34 that is too damped to count as a plasmon. The lowest zero that is sharp, or has little loss, is the plasmon at 19.94 eV.", "Up to 8 eV, the mean ε₂ of the transitions between bands has local peaks of 20 at 3.3 eV and 14 at 5.5 eV. It is already over 1 at 0.3 eV, the lowest energy that is looked at, so no onset is given. A clear window, in which it stays under 1 just above the plasmon, is looked for only where the plasmon lies under 5 eV.", "At 633 nm, depending on the polarisation, it reflects 49% across c and 44% along c, a contrast of 5 points.", "Between 0.5 and 5 eV, a small sphere of it in water absorbs with its most prominent peak at 4.99 eV, where its cross-section for each volume is 48 μm² per μm³ and ε is −0.97 + 10i for the polarisation that absorbs most. The sphere's plasmon needs ε₁ near −3.5 and a small ε₂.", "From 3.67 eV to 4.26 eV, ε₁ is negative for one polarisation and positive for another, and that is the widest of several such stretches. But to count as hyperbolic it has to be larger in size than ε₂ in both, and no such range is 0.05 eV wide. Within that stretch it comes nearest at 3.96 eV, where ε is 1.1 + 14i across c and −1.5 + 16i along c."]}, "run_times": {"this_property": ["r²SCAN single point with independent-particle optics (8 atoms, 784 k-points, 102 bands, k·p interpolation between the k-points): 1.8 min on 4 vCPUs (Intel Xeon)."]}}